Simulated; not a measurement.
{"formula": "RaGd2F8", "space_group": "C2/m", "property": "magnetocrystalline anisotropy and orbital moments", "method": {"name": "r²SCAN with spin–orbit coupling, in the projected form, by second variation, and then self-consistently", "program": "dft", "known_error": "On insulators of Gd and Eu in our tests, the results that passed our checks missed the measured anisotropy by up to 0.4 meV for each such atom. r²SCAN has no unique form for spins that can tilt. On 60 random magnets with small cells, in the DFT code but with older PAW data and coarser k-meshes, the spin–orbit part in its multicollinear form, which we trust less, differed from the projected form's by a median of 21%, and had the other sign for 6."}, "notes": ["These values belong to the calculated collinear order, which may well not be the real one, and another order would have others.", "A half-filled f shell has next to no orbital moment, so its own anisotropy is small. In our tests on gadolinium and on compounds of it and of europium, the results that passed our checks missed the measured anisotropy by up to 0.4 meV for each such atom in insulators, in r²SCAN, and by up to 1.8 in metals, in PBEsol.", "The anisotropy is for 0 K, and includes the dipolar energy. We haven't tested the orbital moments against measurements.", "The remaining notes are on the crystal's structure and ground state.", "Nearly all the compounds of Ra from which the hull is built are copies of like elements' compounds, so a missing competing phase is likelier than usual.", "The gap of a halide in r²SCAN is typically 25 to 35% too narrow, by our tests.", "With spin–orbit coupling a gap in r²SCAN is usually too narrow, so it needn't be nearer the real one than the gap without.", "r²SCAN can choose the wrong magnetic order, or give one to a crystal that really has none."], "caution": "Some of these results are doubtful; see the notes after them.", "values": {"anisotropy_constant_MJ_per_m3": 0.091, "anisotropy_energy_meV_per_magnetic_atom": 0.047, "easy_axis": "b", "hard_axis": "[0.37 0 1]", "direction_is_clear_of_the_known_error": false, "spin_magnetisation_T": 0.99, "orbital_moments_μB": {"spins along b": {"Gd": 0.014}, "spins along [1 0 −0.80]": {"Gd": 0.014}}}, "structure": {"cell": {"a": 7.122, "b": 10.763, "c": 4.358, "beta": 99.4}, "sites": [["Ra", "2a", 0, 0, 0], ["Gd", "4h", 0, 0.3244, 0.5], ["F", "4g", 0, 0.2604, 0], ["F", "4i", 0.3933, 0, 0.2246], ["F", "8j", 0.1865, 0.1408, 0.5593]], "relaxed_in": "r²SCAN", "starting_structure": "a guess, made by putting other elements into another crystal's structure, with its cell estimated from like compounds, by learned potentials and a fit to DFT's volumes"}, "ground_state": {"method": "r²SCAN", "program": "dft", "energy_above_hull_meV_per_atom": 0, "magnetic_order": "ferromagnetic", "kind_of_order_is_decided_in_this_method": false}, "notes_on_the_results": {"notes": ["Spin–orbit coupling is added to the collinear state by second variation, and then self-consistently. In r²SCAN the spin moments within atomic spheres are Gd 6.87 μB. Without spin–orbit coupling, and on a rough k-mesh, the gap is about 6.2 eV. With the coupling, the narrowest in the self-consistent runs is 5.91 eV.", "The easiest direction comes out as b. Spins along [1 0 −0.80] cost 0.047 meV per magnetic atom more, and along [0.37 0 1], the hardest, 0.116. The barrier between the first two is K = 0.091 MJ/m³. K is less than semilocal functionals can miss by for half-filled f shells, so which direction is easier isn't settled.", "In meV per magnetic atom, the energy along [1 0 −0.80] less that along b is made of +0.058 from spin–orbit coupling in second variation, −0.001 from making it self-consistent and −0.011 from the dipolar fields between the atoms (without a sample's shape). Half the change in each element's spin–orbit energy is Ra +0.000, Gd +0.058, F +0.000. That splits what two elements cause together equally between them, and would add up to the first part if second order were exact.", "Orbital moments are means over a site's atoms, projected on orthogonalised (Löwdin) atomic orbitals, in second variation, and positive where parallel to the atom's spin.", "The anisotropy field 2|K|/M would be 0.230 T and the hardness 0.34, but no field, magnetic hardness or energy product is given as a value, since K's sign isn't settled.", "The dipolar part is summed over the spin density of the run without spin–orbit coupling. It leaves out each atom's field on itself, taking an atom to be all the points that lie nearest to it.", "In its projected form, r²SCAN sees the spin density only along the direction that is being tested, so a tilt of the spins away from that direction has no exchange field.", "The finest k-mesh has 640 points, with a smearing of 0.05 eV. The directions are compared by their free energies at that smearing. The PAW data and the cutoff, of 627 eV, are the defaults of the DFT code.", "The remaining notes are on the crystal's structure and ground state.", "The magnetic order is undecided, since the lowest states are too close to rank with confidence.", "The gap depends on the order: in r²SCAN and on the same k-points, another state, with opposed spins and no net moment, has a gap that is 0.14 eV wider."]}, "run_times": {"this_property": ["r²SCAN single point (11 atoms, 80 k-points, spin-polarised): 4 s on 16 vCPUs (AMD EPYC).", "NumPy and SciPy, dipolar sum over the spin density: 2 s on 16 vCPUs (AMD EPYC).", "r²SCAN single point with force-theorem magnetic anisotropy, continued from the converged state (11 atoms, 80 k-points, 640-point k-mesh for the non-self-consistent bands, spin-polarised): 33 s on 16 vCPUs (AMD EPYC).", "r²SCAN+SOC single point, 4 runs (11 atoms, 640 k-points, non-collinear): 42 to 46 s each on 16 vCPUs (AMD EPYC), summing to 3.0 min.", "Together these used 58 vCPU-minutes."]}}